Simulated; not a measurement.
{"formula": "Y5Pd2In4", "space_group": "Pbam", "property": "dilute substitutional solute", "of": {"solute": "Cu"}, "method": {"name": "r²SCAN supercell, relaxed in a fixed cell and corrected for its strain", "program": "dft", "known_error": "In pure non-magnetic metals, plain r²SCAN missed 22 measured heats of solution by 0.13 eV on average and up to 0.5, 32 changes of volume by 0.6 Å³ and up to 3.8, with transition metals' the worst, and 18 bindings with a vacancy by 0.07 eV and up to 0.2, and all three heats at saturation were 0.3 to 0.7 eV too high; no compound was checked."}, "notes": ["One atom of Cu took the place of one of Pd or In or Y in a supercell of 88 atoms that repeats every 10.9 Å, and the atoms were relaxed in the fixed cell. Each of six unlike sites was calculated.", "An element's sites are numbered in the order in which the structure lists them."], "caution": "Some of these results are doubtful; see the notes after them.", "structure": {"cell": {"a": 8.063, "b": 18.204, "c": 3.655}, "sites": [["Y", "2a", 0, 0, 0], ["Y", "4g", 0.117, 0.4171, 0], ["Y", "4g", 0.241, 0.2193, 0], ["Pd", "4h", 0.0248, 0.3044, 0.5], ["In", "4h", 0.0786, 0.8497, 0.5], ["In", "4h", 0.2096, 0.5688, 0.5]], "relaxed_in": "r²SCAN", "starting_structure": "a calculated one from the Materials Project"}, "values": {"replaces": "Pd", "heat_of_solution_from_its_element_eV": -0.04, "chemical_potential_of_the_replaced_atom_for_that_heat_from_its_element_eV": -1.51, "heat_of_solution_at_saturation_eV": 0.2, "change_of_volume_Å3_per_solute_atom": -1.6}, "ground_state": {"method": "r²SCAN", "program": "dft", "energy_above_hull_meV_per_atom": 0, "magnetic_order": "none"}, "notes_on_the_results": {"notes": ["Its heat of solution on Pd is −0.04 eV, counted from fcc Cu (space group Fm-3m), so dissolving it gives off heat. That is for the growth of the host that favours the solute most, with a chemical potential, counted from the element at 0 K, of −1.51 eV for Pd, in equilibrium with solid Y₁₁Pd₄In₉ (structure by analogy) and solid YPd from the Materials Project. The heat would be 0.15 eV on In2, 0.43 eV on In1, 1.07 eV on Y1, 1.25 eV on Y2 and 2.06 eV on Y3, in the growth that favours each. So those differences needn't be site preferences. The Cu prefers the site of Pd to that of In2 by 0.19 eV where the host is grown poorest in Pd or In, and the site of Pd to that of In2 by 0.35 eV where it is poorest in Y. At saturation the heat on Pd is 0.20 eV, with chemical potentials, counted from the elements at 0 K, of −0.14 eV for Cu and −1.42 eV for Pd, in equilibrium with solid Y₁₁Pd₄In₉ (structure by analogy) and solid Y₂Cu₂In from the Materials Project. That heat depends on how stable solid Y₁₁Pd₄In₉ really is, for which only a predicted structure was used. The higher the heat at saturation, the less dissolves.", "With the Cu on Pd, relaxing moves the nearest atoms: 6 Y by 0.01 Å outwards on average; 3 In by 0.02 Å inwards on average. The Cu ends 0.04 Å off the site, and as nearest neighbours has 3 In at 2.85 to 3.33 Å and 6 Y at 2.86 to 2.96 Å. By the cell's stress and the host's bulk modulus, each atom of Cu would shrink the crystal by 1.6 Å³, or 6% of a mean atom's volume. The Cu has next to no moment.", "On In2 the Cu would change the volume by −8.3 Å³, and has 1 Pd at 2.91 Å, 8 Y at 3.06 to 3.44 Å and 1 In at 3.31 Å. On In1 it would change the volume by −6.7 Å³, and has 2 Pd at 2.88 to 3.23 Å, 8 Y at 3.18 to 3.36 Å and 1 In at 3.40 Å. On Y1 it would change the volume by −7.6 Å³, ends 1.35 Å off the site, and has 4 In at 2.69 Å and 2 Y at 3.06 to 3.21 Å. On Y2 it would change the volume by −10.4 Å³, ends 0.75 Å off the site, and has 2 Pd at 2.62 Å, 2 In at 2.79 Å and 2 Y at 3.02 to 3.10 Å.", "No site between the atoms was calculated. Each cell was relaxed again after the Cu had been pushed 0.3 Å off its place, so that no symmetry could hold it. That lowered the cell's energy by 0.34 eV for the lone Cu on Y1, and the results above are for that form. A lower form may still have been missed. Zero-point motion and the entropy of vibrations are left out."]}, "run_times": {"this_property": ["Choice of a supercell: 2 s on 16 vCPUs (Intel Xeon).", "r²SCAN single point, 17 runs: from 26 s (22 atoms, 288 k-points) to 55 min (88 atoms, 72 k-points, spin-polarised) on 16 vCPUs (AMD EPYC), summing to 1.9 h.", "r²SCAN relaxation in a fixed cell, 20 runs (88 atoms, 8 k-points): from 46 s (4 steps) to 5.2 min (spin-polarised, 5 steps) on 16 vCPUs, summing to 38 min.", "Together these used 40 vCPU-hours.", "Its runs, timed or not, include those on the perfect crystal, but not any shared ones behind its elements' energies and its competing phases."]}}